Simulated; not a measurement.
{"series": "GaN with 4 In on cation sites, in a cell of 48 formula units, as a film", "what_changes": "the strain", "about": "These values are gathered from the members' own records, and the series may have further members that aren't given here. A pair of members is compared in the methods that have both. The methods disagree on it if two put it in opposite orders, each by more than any stated margin, and it's otherwise too close to tell if one is within that margin. Signs are counted likewise. A percentage is null where the mean size is within the margin. Agreement between methods doesn't show that they're right.", "quantities": [{"quantity": "the wurtzite phase's gap, in eV", "methods_and_checks": ["DFT, from structures that the learned potential PET-MAD proposed. Each semilocal functional has its own relaxations, and any other method is a single point on those of r²SCAN+rVV10. A film is a bulk cell, strained from its own composition's stress-free wurtzite phase. The gap counts a defect's level. The nearest checks against measurements follow. The HSE06 gap, against AlScN, AlBN, AlYN and ZnMgO films: 12% off on 13 values (mark 10%); the changes are 39% off; 7 of 8 go the right way. This missed our marks."], "members": [{"member": "-3%", "r²SCAN+rVV10": 2.1, "r²SCAN": 2.11, "PBEsol": 1.64, "LDA": 1.85, "HSE06": 3.0}, {"member": "-2%", "r²SCAN+rVV10": 2.1, "r²SCAN": 2.1, "PBEsol": 1.64, "LDA": 1.85, "HSE06": 3.0}, {"member": "-1%", "r²SCAN+rVV10": 2.09, "r²SCAN": 2.08, "PBEsol": 1.63, "LDA": 1.84, "HSE06": 2.97}, {"member": "0%", "r²SCAN+rVV10": 2.05, "r²SCAN": 2.05, "PBEsol": 1.6, "LDA": 1.82, "HSE06": 2.93}, {"member": "1%", "r²SCAN+rVV10": 1.97, "r²SCAN": 1.96, "PBEsol": 1.53, "LDA": 1.75, "HSE06": 2.84}, {"member": "2%", "r²SCAN+rVV10": 1.84, "r²SCAN": 1.83, "PBEsol": 1.4, "LDA": 1.63, "HSE06": 2.7}, {"member": "3%", "r²SCAN+rVV10": 1.71, "r²SCAN": 1.7, "PBEsol": 1.28, "LDA": 1.5, "HSE06": 2.56}], "agreement": {"margin": 0.03, "all methods": {"on_each_member's_sign": {"agree": 7, "disagree": 0}, "on_each_pair's_order": {"agree": 15, "disagree": 0, "too_close_to_tell": 6}}, "r²SCAN against r²SCAN+rVV10": {"on_each_member's_sign": {"agree": 7, "disagree": 0}, "on_each_pair's_order": {"agree": 17, "disagree": 0, "too_close_to_tell": 4}, "mean_difference": -0.00429, "mean_absolute_difference_as_percent_of_the_mean_size": 0.4, "mean_absolute_difference_in_changes_between_members_as_percent_of_their_mean_size": 5.0}, "PBEsol against r²SCAN+rVV10": {"on_each_member's_sign": {"agree": 7, "disagree": 0}, "on_each_pair's_order": {"agree": 17, "disagree": 0, "too_close_to_tell": 4}, "mean_difference": -0.449, "mean_absolute_difference_as_percent_of_the_mean_size": 22.7, "mean_absolute_difference_in_changes_between_members_as_percent_of_their_mean_size": 8.3}, "LDA against r²SCAN+rVV10": {"on_each_member's_sign": {"agree": 7, "disagree": 0}, "on_each_pair's_order": {"agree": 15, "disagree": 0, "too_close_to_tell": 6}, "mean_difference": -0.231, "mean_absolute_difference_as_percent_of_the_mean_size": 11.7, "mean_absolute_difference_in_changes_between_members_as_percent_of_their_mean_size": 12.7}, "HSE06 against r²SCAN+rVV10": {"on_each_member's_sign": {"agree": 7, "disagree": 0}, "on_each_pair's_order": {"agree": 18, "disagree": 0, "too_close_to_tell": 3}, "mean_difference": 0.877, "mean_absolute_difference_as_percent_of_the_mean_size": 44.3, "mean_absolute_difference_in_changes_between_members_as_percent_of_their_mean_size": 13.3}}}, {"quantity": "the barrier to uniform reversal by the layered hexagonal structure, in meV per formula unit", "methods_and_checks": ["DFT, from structures that the learned potential PET-MAD proposed. Each semilocal functional has its own relaxations, and any other method is a single point on those of r²SCAN+rVV10. A film is a bulk cell, strained from its own composition's stress-free wurtzite phase. A barrier is its top over the starting state, so it leaves out the larger climb from any lower structure on the way. Barriers have no measured values. The nearest checks against measurements follow, for r²SCAN+rVV10. The steepest slope of a uniform reversal's energy against its polarisation, in stress-free cells, against alloy films' coercive fields: 4.0 times as large on 9 values (mark 50%). This missed our marks. In clamped AlScN it's 6 times. Films switch by nuclei and moving walls. That slope's relative changes, against those of coercive fields: the changes are 39% off; 12 of 14 go the right way. This met our marks."], "members": [{"member": "-3%", "r²SCAN+rVV10": 687.8, "r²SCAN": 660.5, "PBEsol": 647.3, "LDA": 686.9, "HSE06": 665.6}, {"member": "-2%", "r²SCAN+rVV10": 666.5, "r²SCAN": 642.6, "PBEsol": 629.2, "LDA": 666.0, "HSE06": 652.0}, {"member": "-1%", "r²SCAN+rVV10": 620.3, "r²SCAN": 604.2, "PBEsol": 590.0, "LDA": 622.3, "HSE06": 613.9}, {"member": "0%", "r²SCAN+rVV10": 568.3, "r²SCAN": 558.1, "PBEsol": 542.1, "LDA": 570.0, "HSE06": 566.5}, {"member": "1%", "r²SCAN+rVV10": 518.3, "r²SCAN": 513.2, "PBEsol": 495.3, "LDA": 519.3, "HSE06": 520.2}, {"member": "2%", "r²SCAN+rVV10": 470.7, "r²SCAN": 469.8, "PBEsol": 450.5, "LDA": 471.0, "HSE06": 476.3}, {"member": "3%", "r²SCAN+rVV10": 425.3, "r²SCAN": 427.9, "PBEsol": 407.5, "LDA": 425.0, "HSE06": 434.0}], "agreement": {"margin": 2.0, "all methods": {"on_each_member's_sign": {"agree": 7, "disagree": 0}, "on_each_pair's_order": {"agree": 21, "disagree": 0}}, "r²SCAN against r²SCAN+rVV10": {"on_each_member's_sign": {"agree": 7, "disagree": 0}, "on_each_pair's_order": {"agree": 21, "disagree": 0}, "mean_difference": -11.6, "mean_absolute_difference_as_percent_of_the_mean_size": 2.2, "mean_absolute_difference_in_changes_between_members_as_percent_of_their_mean_size": 11.5}, "PBEsol against r²SCAN+rVV10": {"on_each_member's_sign": {"agree": 7, "disagree": 0}, "on_each_pair's_order": {"agree": 21, "disagree": 0}, "mean_difference": -27.9, "mean_absolute_difference_as_percent_of_the_mean_size": 4.9, "mean_absolute_difference_in_changes_between_members_as_percent_of_their_mean_size": 8.6}, "LDA against r²SCAN+rVV10": {"on_each_member's_sign": {"agree": 7, "disagree": 0}, "on_each_pair's_order": {"agree": 21, "disagree": 0}, "mean_difference": 0.471, "mean_absolute_difference_as_percent_of_the_mean_size": 0.2, "mean_absolute_difference_in_changes_between_members_as_percent_of_their_mean_size": 1.1}, "HSE06 against r²SCAN+rVV10": {"on_each_member's_sign": {"agree": 7, "disagree": 0}, "on_each_pair's_order": {"agree": 21, "disagree": 0}, "mean_difference": -4.1, "mean_absolute_difference_as_percent_of_the_mean_size": 1.5, "mean_absolute_difference_in_changes_between_members_as_percent_of_their_mean_size": 11.0}}}, {"quantity": "the barrier on the lowest free path found, in meV per formula unit", "methods_and_checks": ["DFT, from structures that the learned potential PET-MAD proposed. Each semilocal functional has its own relaxations, and any other method is a single point on those of r²SCAN+rVV10. A film is a bulk cell, strained from its own composition's stress-free wurtzite phase. A barrier is its top over the starting state, so it leaves out the larger climb from any lower structure on the way. On a free path the rows of atoms needn't reverse in step, so its barrier depends on the cell's size. The main method is r²SCAN+rVV10. The other methods have only the saddle that is highest in the main one. Barriers have no measured values. The nearest checks against measurements follow, for r²SCAN+rVV10. The steepest slope of a uniform reversal's energy against its polarisation, in stress-free cells, against alloy films' coercive fields: 4.0 times as large on 9 values (mark 50%). This missed our marks. In clamped AlScN it's 6 times. Films switch by nuclei and moving walls. That slope's relative changes, against those of coercive fields: the changes are 39% off; 12 of 14 go the right way. This met our marks."], "members": [{"member": "-3%", "r²SCAN+rVV10": 134.5, "r²SCAN": 126.3, "PBEsol": 126.0, "LDA": 135.5, "HSE06": 123.2}, {"member": "-2%", "r²SCAN+rVV10": 129.8, "r²SCAN": 121.9, "PBEsol": 121.6, "LDA": 130.6, "HSE06": 118.9}, {"member": "-1%", "r²SCAN+rVV10": 124.9, "r²SCAN": 117.6, "PBEsol": 117.0, "LDA": 125.6, "HSE06": 114.9}, {"member": "0%", "r²SCAN+rVV10": 119.7, "r²SCAN": 112.9, "PBEsol": 112.1, "LDA": 120.1, "HSE06": 110.5}, {"member": "1%", "r²SCAN+rVV10": 112.8, "r²SCAN": 106.4, "PBEsol": 105.6, "LDA": 113.2, "HSE06": 104.2}, {"member": "2%", "r²SCAN+rVV10": 106.7, "r²SCAN": 101.3, "PBEsol": 100.1, "LDA": 107.0, "HSE06": 99.8}, {"member": "3%", "r²SCAN+rVV10": 102.6, "r²SCAN": 98.0, "PBEsol": 96.3, "LDA": 102.6, "HSE06": 97.1}], "agreement": {"margin": 2.0, "all methods": {"on_each_member's_sign": {"agree": 7, "disagree": 0}, "on_each_pair's_order": {"agree": 21, "disagree": 0}}, "r²SCAN against r²SCAN+rVV10": {"on_each_member's_sign": {"agree": 7, "disagree": 0}, "on_each_pair's_order": {"agree": 21, "disagree": 0}, "mean_difference": -6.66, "mean_absolute_difference_as_percent_of_the_mean_size": 5.6, "mean_absolute_difference_in_changes_between_members_as_percent_of_their_mean_size": 10.8}, "PBEsol against r²SCAN+rVV10": {"on_each_member's_sign": {"agree": 7, "disagree": 0}, "on_each_pair's_order": {"agree": 21, "disagree": 0}, "mean_difference": -7.47, "mean_absolute_difference_as_percent_of_the_mean_size": 6.3, "mean_absolute_difference_in_changes_between_members_as_percent_of_their_mean_size": 6.8}, "LDA against r²SCAN+rVV10": {"on_each_member's_sign": {"agree": 7, "disagree": 0}, "on_each_pair's_order": {"agree": 21, "disagree": 0}, "mean_difference": 0.514, "mean_absolute_difference_as_percent_of_the_mean_size": 0.4, "mean_absolute_difference_in_changes_between_members_as_percent_of_their_mean_size": 2.8}, "HSE06 against r²SCAN+rVV10": {"on_each_member's_sign": {"agree": 7, "disagree": 0}, "on_each_pair's_order": {"agree": 21, "disagree": 0}, "mean_difference": -8.91, "mean_absolute_difference_as_percent_of_the_mean_size": 7.5, "mean_absolute_difference_in_changes_between_members_as_percent_of_their_mean_size": 17.4}}}, {"quantity": "the polarisation that reverses by the layered hexagonal structure, in μC/cm²", "methods_and_checks": ["DFT, from structures that the learned potential PET-MAD proposed. Each semilocal functional has its own relaxations, and any other method is a single point on those of r²SCAN+rVV10. A film is a bulk cell, strained from its own composition's stress-free wurtzite phase. The nearest checks against measurements follow, for r²SCAN+rVV10. The polarisation, against the remanent one of AlScN, AlBN, AlYN, AlGdN, GaScN and ZnMgO films: 7% off on 15 values (mark 10%); the changes are 37% off; 6 of 6 go the right way. This met our marks."], "members": [{"member": "-3%", "r²SCAN+rVV10": 144.6, "r²SCAN": 143.5, "PBEsol": 144.1, "LDA": 147.3}, {"member": "-2%", "r²SCAN+rVV10": 139.9, "r²SCAN": 139.0, "PBEsol": 139.5, "LDA": 142.6}, {"member": "-1%", "r²SCAN+rVV10": 135.5, "r²SCAN": 134.7, "PBEsol": 135.1, "LDA": 138.1}, {"member": "0%", "r²SCAN+rVV10": 131.4, "r²SCAN": 130.7, "PBEsol": 131.1, "LDA": 133.8}, {"member": "1%", "r²SCAN+rVV10": 127.5, "r²SCAN": 127.0, "PBEsol": 127.3, "LDA": 129.9}, {"member": "2%", "r²SCAN+rVV10": 123.9, "r²SCAN": 123.5, "PBEsol": 123.7, "LDA": 126.1}, {"member": "3%", "r²SCAN+rVV10": 120.5, "r²SCAN": 120.2, "PBEsol": 120.4, "LDA": 122.6}], "agreement": {"margin": 0.3, "all methods": {"on_each_member's_sign": {"agree": 7, "disagree": 0}, "on_each_pair's_order": {"agree": 21, "disagree": 0}}, "r²SCAN against r²SCAN+rVV10": {"on_each_member's_sign": {"agree": 7, "disagree": 0}, "on_each_pair's_order": {"agree": 21, "disagree": 0}, "mean_difference": -0.671, "mean_absolute_difference_as_percent_of_the_mean_size": 0.5, "mean_absolute_difference_in_changes_between_members_as_percent_of_their_mean_size": 3.3}, "PBEsol against r²SCAN+rVV10": {"on_each_member's_sign": {"agree": 7, "disagree": 0}, "on_each_pair's_order": {"agree": 21, "disagree": 0}, "mean_difference": -0.3, "mean_absolute_difference_as_percent_of_the_mean_size": 0.2, "mean_absolute_difference_in_changes_between_members_as_percent_of_their_mean_size": 1.6}, "LDA against r²SCAN+rVV10": {"on_each_member's_sign": {"agree": 7, "disagree": 0}, "on_each_pair's_order": {"agree": 21, "disagree": 0}, "mean_difference": 2.44, "mean_absolute_difference_as_percent_of_the_mean_size": 1.9, "mean_absolute_difference_in_changes_between_members_as_percent_of_their_mean_size": 2.7}}}]}